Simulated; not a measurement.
{"formula": "NiAsO2", "space_group": "P1", "property": "effective masses", "method": {"name": "r²SCAN+U without spin–orbit coupling or phonons, as the bare bands' conductivity masses, averaged over each edge's carriers at 300 K", "program": "The DFT code and BoltzTraP2 26.3.1"}, "notes": ["A carrier's mass is the harmonic mean over directions.", "The distance to the next band is the least at one k-point, among the states within 0.1 eV of the edge.", "The moments are held in their order, which a real crystal may have lost at 300 K. Another order, even of nearly the same energy, can halve or double a heavy mass.", "These masses can depend strongly on the U, and with the same U two codes differed by a quarter in one of our tests. Real carriers in such a crystal may hop as small polarons, which are left out.", "The remaining notes are on the crystal's structure and ground state.", "In our tests on oxides of divalent Mn or Ni, the gap in r²SCAN with a U was mostly too narrow, by up to 1.8 eV.", "r²SCAN+U can choose the wrong magnetic order, or give one to a crystal that really has none."], "caution": "Some of these results are doubtful; see the notes after them.", "structure": {"cell": {"a": 4.069, "b": 5.091, "c": 5.812, "alpha": 69.85, "beta": 79.7, "gamma": 72.17}, "sites": [["Ni", "1a", 0, 0, 0], ["Ni", "1a", 0.1866, 0.7182, 0.6181], ["As", "1a", 0.6544, 0.6695, 0.8609], ["As", "1a", 0.7716, 0.4344, 0.4213], ["O", "1a", 0.0171, 0.6911, 0.3243], ["O", "1a", 0.0682, 0.1368, 0.598], ["O", "1a", 0.5191, 0.9558, 0.9856], ["O", "1a", 0.8015, 0.3508, 0.1308]], "relaxed_in": "r²SCAN+U (U = 2.4 eV on Ni)", "starting_structure": "a calculated one from the Alexandria database"}, "values": {"electron_mass_mₑ": 1.9, "electron_masses_by_direction_mₑ": {"along a": 0.79, "at 19° from the normal to the ab plane": 4.7, "at 22° from [1−1−1]": 13}, "electron_density_of_states_mass_mₑ": 4.8, "effective_density_of_conduction_states_at_300_K_per_cm3": 2.6e+20, "distance_to_the_next_conduction_band_of_its_spin_eV": 0.66, "hole_mass_mₑ": 3.1, "hole_masses_by_direction_mₑ": {"at 7° from a": 1.4, "at 8° from c": 4.4, "at 7° from the normal to the ac plane": 36}, "hole_density_of_states_mass_mₑ": 6.1, "effective_density_of_valence_states_at_300_K_per_cm3": 3.8e+20, "distance_to_the_next_valence_band_of_its_spin_eV": 0.44}, "ground_state": {"method": "r²SCAN+U", "program": "dft", "energy_above_hull_meV_per_atom": 273, "magnetic_order": "antiferromagnetic"}, "notes_on_the_results": {"notes": ["The magnetic cell is twice as large as the crystal's primitive cell. That folds the bands, so the next band can be the same one, brought from another wavevector."], "on_the_method": {"known_error": "We have no test on magnets or on bands as narrow as its holes', whose masses depend strongly on the functional and the U, and whose real carriers often hop as small polarons."}}, "run_times": {"this_property": ["r²SCAN+U single point with band energies, 6 runs (16 atoms, 210 k-points, spin-polarised): from 36 s (bands at 2 k-points) to 1.7 min (bands at 290 k-points) on 16 vCPUs (AMD EPYC), summing to 7.0 min.", "BoltzTraP2, band interpolation and Boltzmann transport (16 atoms, 6 bands, 665 irreducible k-points): 12 s on 4 vCPUs (AMD EPYC).", "Together these used 1.9 vCPU-hours."]}}